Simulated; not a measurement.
{"formula": "VOF2", "space_group": "P1", "property": "band gap", "method": {"name": "HSE06, without phonons or spin–orbit coupling", "program": "dft", "known_error": "In our tests on seven magnetic oxides of Ti or V, HSE06's gap was 0.9 to 2.2 eV wider than the measured one."}, "notes": ["The least direct gap is taken within one spin.", "HSE06 can hold up moments and open a false gap in a compound that is really a metal, as many with one d electron or a mixed valence are.", "Coordinates of k are in the reciprocal axes of the conventional cell.", "The remaining notes are on the crystal's structure and ground state.", "r²SCAN+U can choose the wrong magnetic order, or give one to a crystal that really has none."], "caution": "The crystal's structure or ground state is in some doubt; see the notes after the results.", "structure": {"cell": {"a": 5.121, "b": 5.12, "c": 13.101, "alpha": 89.46, "beta": 89.8, "gamma": 60.45}, "sites": [["V", "1a", 0, 0, 0], ["V", "1a", 0.0147, 0.9595, 0.4949], ["V", "1a", 0.3048, 0.3315, 0.8373], ["V", "1a", 0.3417, 0.3588, 0.3287], ["V", "1a", 0.6331, 0.6385, 0.6662], ["V", "1a", 0.693, 0.6684, 0.1625], ["O", "1a", 0.0876, 0.679, 0.4187], ["O", "1a", 0.0996, 0.2494, 0.9134], ["O", "1a", 0.348, 0.74, 0.5876], ["O", "1a", 0.4194, 0.5562, 0.2491], ["O", "1a", 0.5858, 0.4296, 0.7512], ["O", "1a", 0.9014, 0.7495, 0.0879], ["F", "1a", 0.0057, 0.3825, 0.2514], ["F", "1a", 0.249, 0.1001, 0.4227], ["F", "1a", 0.2672, 0.6677, 0.9177], ["F", "1a", 0.3204, 0.9363, 0.0905], ["F", "1a", 0.4218, 1.0027, 0.7434], ["F", "1a", 0.6021, 0.9694, 0.2645], ["F", "1a", 0.6642, 0.2673, 0.4234], ["F", "1a", 0.6775, 0.0667, 0.9126], ["F", "1a", 0.7288, 0.3352, 0.0811], ["F", "1a", 0.7533, 0.9202, 0.5874], ["F", "1a", 0.9235, 0.3355, 0.5871], ["F", "1a", 0.9978, 0.5975, 0.7466]], "relaxed_in": "r²SCAN+U (U = 1 eV on V)", "starting_structure": "a calculated one from the Materials Project"}, "values": {"band_gap_eV": 2.47, "gap_type": "indirect", "valence_top_at": "zone-boundary point k = (0.5, 0.5, 0)", "conduction_bottom_at": "zone-boundary point k = (0.5, 0, 0)", "least_direct_gap_eV": 2.5, "least_direct_gap_at": "zone-boundary point k = (0.5, 0, 0)", "sizes_of_the_largest_moments_within_atomic_spheres_μB": {"V": 1.44, "O": 0.16}}, "ground_state": {"method": "r²SCAN+U", "program": "dft", "energy_above_hull_meV_per_atom": 26, "band_gap_eV": 1.26, "magnetic_order": "ferromagnetic", "kind_of_order_is_decided_in_this_method": false}, "notes_on_the_results": {"notes": ["Both edges belong to the majority spin.", "The remaining notes are on the crystal's structure and ground state.", "The crystal lies 26 meV per atom above another structure of this formula, one from our own calculations in space group Cc.", "The magnetic order is undecided, since the lowest states are too close to rank with confidence."]}, "run_times": {"this_property": ["HSE06 single point with band energies (24 atoms, 24 k-points, bands at 7 k-points, spin-polarised): 1.9 min on 16 vCPUs (AMD EPYC)."]}}